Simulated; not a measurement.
{"formula": "Gd2Si2O7", "space_group": "Pnma", "property": "a calculation that gave no result", "of": {"calculation": "a core-hole calculation", "settings": {"element": "Gd", "functional": "hse06"}}, "method": {"name": "a core-hole calculation in HSE06, for the crystal as relaxed in r²SCAN", "program": "dft"}, "notes": ["The remaining notes are on the crystal's structure and ground state.", "The gap in r²SCAN is typically 20 to 30% too narrow, by our tests.", "r²SCAN can choose the wrong magnetic order, or give one to a crystal that really has none."], "caution": "The crystal's structure or ground state is in some doubt; see the notes after the results.", "structure": {"cell": {"a": 13.864, "b": 8.29, "c": 5.066}, "sites": [["Gd", "8d", 0.1255, 0.0082, 0.1617], ["Si", "4c", 0.18, 0.25, 0.6233], ["Si", "4c", 0.461, 0.25, 0.1237], ["O", "4c", 0.0796, 0.25, 0.442], ["O", "4c", 0.1546, 0.25, 0.9328], ["O", "4c", 0.4011, 0.25, 0.8503], ["O", "8d", 0.0471, 0.584, 0.7891], ["O", "8d", 0.2317, 0.0883, 0.5162]], "relaxed_in": "r²SCAN", "starting_structure": "a measured one from the Crystallography Open Database"}, "ground_state": {"method": "r²SCAN", "program": "dft", "energy_above_hull_meV_per_atom": 0, "magnetic_order": "antiferromagnetic", "kind_of_order_is_decided_in_this_method": false}, "notes_on_the_results": {"notes": ["It was stopped before it finished.", "The remaining notes are on the crystal's structure and ground state.", "The crystal's relaxation began in space group Pna2_1 with 44 atoms in the primitive cell, and ended within 0.03 Å of the higher symmetry of space group Pnma.", "The magnetic order is undecided, since the lowest states are too close to rank with confidence."]}, "run_times": {"this_calculation": ["HSE06 single point (44 atoms, 8 k-points, spin-polarised): 59 s on 16 vCPUs (AMD EPYC).", "PBEsol DFPT permittivity and Born charges with their ground state (44 atoms, 24 k-points, spin-polarised): 12 min on 16 vCPUs (AMD EPYC).", "pydefect, image-charge correction: 1 s on 4 vCPUs (AMD EPYC).", "HSE06 ΔSCF core-level binding energy from a ground state and a core-hole run, unfinished (88 atoms, 4 k-points, spin-polarised): 6.0 h on 32 vCPUs (AMD EPYC).", "Together these used 195 vCPU-hours."]}}